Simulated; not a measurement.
{"formula": "Au", "space_group": "Im-3m", "property": "vacancy", "of": {"defect": "Au vacancy", "charge": 0}, "method": {"name": "r²SCAN supercell, relaxed in a fixed cell", "program": "dft", "known_error": "In 25 pure metals the vacancy's energy was 0.3 eV from the measured one on average and up to 1.1 eV off; no alloy or metallic compound was checked, and of magnetic compounds only two oxides, whose O vacancies were 0.3 and 0.9 eV too high."}, "notes": ["It is in a supercell of 54 atoms that repeats every 9.8 Å.", "Its cell was run without spin, so no moment was looked for.", "The values leave out spin–orbit coupling."], "caution": "The crystal's structure or ground state is in some doubt; see the notes after the results.", "values": {"formation_energy_with_its_atom_put_in_its_element_eV": 0.48, "the_same_with_no_atom_moved_eV": 0.68, "formation_energy_with_its_atom_put_in_this_form_of_it_eV": 0.5, "element_as": "fcc Au (space group Fm-3m)", "change_of_net_moment_muB": null}, "measured": ["Measured on Au (fcc, Fm-3m): vacancy formation energy 0.97 eV (monovacancy, positron annihilation).", "Measured on Au (Fm-3m): vacancy formation energy 0.979 eV.", "Measured on Au (Fm-3m): vacancy formation energy 0.94 eV (monovacancy formation enthalpy, quenching)."], "structure": {"cell": {"a": 3.278}, "sites": [["Au", "2a", 0, 0, 0]], "relaxed_in": "r²SCAN", "starting_structure": "a calculated one from the Materials Cloud three-dimensional crystals database, as copied in the data set Massive Atomic Diversity"}, "ground_state": {"method": "r²SCAN", "program": "dft", "energy_above_hull_meV_per_atom": 20, "magnetic_order": "none"}, "notes_on_the_results": {"notes": ["Relaxing moves the nearest atoms: 14 Au by between 0.16 Å inwards and 0.04 Å outwards.", "A learned potential (PET-OMat) gave DFT its first guess, and found no other low minimum by pushing the atoms around this vacancy.", "The remaining notes are on the crystal's structure and ground state.", "Another structure of this formula, one from the Materials Project in space group Fm-3m, lies 20 meV per atom below the crystal."]}, "run_times": {"this_property": ["The learned potential PET-OMat, relaxations of a supercell with a vacancy (53 atoms, 1 defect position): 36 s on 16 vCPUs (AMD EPYC).", "r²SCAN relaxation in a fixed cell, 2 runs (3×3×3 k-mesh): 20 s (54 atoms, 3 steps) and 26 s (53 atoms, 5 steps) on 16 vCPUs (AMD EPYC).", "r²SCAN single point, 3 runs: from 5 s (1 atom, 1,458 k-points) to 41 s (53 atoms, 3×3×3 k-mesh) on 4 vCPUs (AMD EPYC), summing to 54 s.", "r²SCAN single point (53 atoms, 256 k-points): 66 s on 16 vCPUs (AMD EPYC).", "Together these used 43 vCPU-minutes.", "Its runs, timed or not, include those on the perfect crystal, but not any shared ones behind its element's energy."]}}